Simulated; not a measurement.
{"formula": "Ni2CuAl", "space_group": "P4/mmm", "property": "plasma frequency and Fermi velocity", "method": {"name": "r²SCAN", "program": "The DFT code and BoltzTraP2 26.3.1", "known_error": "In our tests on 28 metals, its plasma frequencies missed the measured ones by 13% in the median and were mostly too high, most of all in the magnets Fe and FeSn, at 1.7 and 2.6 times the measured."}, "notes": ["BoltzTraP2 interpolated the bands from 392 irreducible k-points. The sums over the Fermi surface are at 300 K, without spin–orbit coupling. The plasma frequency is Drude's, unscreened. All electrons are taken to have one mean free path λ, which isn't calculated. Correlations that make electrons heavier are left out."], "values": {"plasma_frequency_eV": 4.02, "rms_fermi_velocity_1e5_m_per_s": 5.57, "resistivity_times_mean_free_path_1e-16_ohm_m2": 17.9, "lowest_plasma_frequency_eV": 3.49, "highest_plasma_frequency_eV": 4.92, "resistivity_times_mean_free_path_along_best_axis_1e-16_ohm_m2": 12.6, "resistivity_times_mean_free_path_along_worst_axis_1e-16_ohm_m2": 22.7}, "structure": {"cell": {"a": 3.667, "c": 3.332}, "sites": [["Ni", "2e", 0, 0.5, 0.5], ["Cu", "1a", 0, 0, 0], ["Al", "1c", 0.5, 0.5, 0]], "relaxed_in": "r²SCAN", "starting_structure": "a calculated one from the Open Quantum Materials Database"}, "ground_state": {"method": "r²SCAN", "program": "dft", "energy_above_hull_meV_per_atom": 0, "magnetic_order": "none"}, "notes_on_the_results": {"notes": ["The plasma frequency is 3.49 eV in the ab plane and 4.92 along c, with a root mean square of 4.02. On their own k-mesh, these sums have 0.22 states per eV and atom at the Fermi level.", "The resistivity times λ is 22.7 × 10⁻¹⁶ Ω m² in the ab plane and 12.6 along c, with a harmonic mean of 17.9."]}, "run_times": {"this_property": ["r²SCAN single point with band energies, 3 runs (4 atoms, 972 k-points): from 14 s (bands at 164 k-points) to 18 s (bands at 320 k-points) on 4 vCPUs (AMD EPYC), summing to 47 s.", "BoltzTraP2, band interpolation and Boltzmann transport, 2 runs (4 atoms, 6 bands): 7 s (164 irreducible k-points) and 10 s (392 irreducible k-points) on 4 vCPUs (Intel Xeon).", "Together these used 4.3 vCPU-minutes."]}}